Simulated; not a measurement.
{"formula": "KC3O4N3", "space_group": "C2/m", "property": "self-trapping of a carrier as a small polaron", "of": {"carrier": "electron"}, "method": {"name": "r²SCAN supercell at one k-point, searched from several distortions in PBEsol, with the carrier's self-interaction avoided by taking its energy from an orbital of the distorted, neutral cell and its forces from a run with a twentieth of it, and corrected for the cell's size", "program": "VASP 6.6.1, with our DFT code for the permittivities, and pydefect 0.10.1 for the correction", "known_error": "In 34 cases in oxides and halides, of which only three were free holes, it agreed with measurement on whether a carrier traps itself."}, "notes": ["The remaining notes are on the crystal's structure and ground state.", "The gap in r²SCAN is typically 20 to 30% too narrow, by our tests."], "caution": "Some of these results are doubtful; see the notes after them.", "structure": {"cell": {"a": 11.751, "b": 9.658, "c": 5.267, "beta": 112.05}, "sites": [["K", "4i", 0.1654, 0, 0.3703], ["C", "4g", 0, 0.4262, 0], ["C", "8j", 0.081, 0.3893, 0.8661], ["O", "8j", 0.0534, 0.1553, 0.8117], ["O", "8j", 0.1917, 0.2518, 0.6901], ["N", "4i", 0.3708, 0, 0.2082], ["N", "8j", 0.1105, 0.2586, 0.7871]], "relaxed_in": "r²SCAN", "starting_structure": "a measured one from the Crystallography Open Database"}, "values": {"trapping_energy_eV": null}, "ground_state": {"method": "r²SCAN", "program": "our DFT code", "energy_above_hull_meV_per_atom": 700, "magnetic_order": "none"}, "notes_on_the_results": {"notes": ["The supercell has 66 atoms, and its images lie 9.7 Å apart. In that cell, at one mean-value k-point, away from Γ, VASP relaxed three starting distortions with PBEsol, and then with r²SCAN the lowest that stayed localised. In r²SCAN, at that k-point, the undistorted cell's lowest empty orbital is 50% on O and 46% on N, counting only what lies within spheres about the atoms, which would miss much of it if it is s-like. The electron's level is the energy of the lowest empty orbital of the distorted, neutral cell.", "The numbers below aren't settled, and the electron may not be trapped at all, since it is spread over many atoms, and bound only by the correction for the cell's size.", "The electron traps itself, and gains 0.15 eV over a free one at the conduction-band bottom. Its level lies 0.59 eV below that edge, and the distortion costs 0.44 eV of that. But here the electron lies on a row of N atoms, 4.64 to 5.01 Å apart, that runs right through the supercell and its images, though the correction for the cell's size takes it for a point charge. So its shape and its level's depth can't be trusted, and its gain is probably too large. In Ca₃SrO₄, the one oxide whose holes we tested for this, in PBEsol, larger cells lowered the gain by up to 0.1 eV.", "14% of its orbital is on one N, with 22% in all on two more N and 44% in all on four O, up to 4.9 Å away. The first N's 2 bonds to O, of 1.25 Å, lengthen by 0.03 Å, and its bond to C, of 1.41 Å, shortens by 0.03 Å. Farther out, two K at 3.53 to 3.83 Å move most, by 0.20 Å.", "These energies already include pydefect's correction for the cell's small size, mostly for the ions' polarisation beyond it. It lowers the electron's energy by 0.24 eV and deepens its level by 0.49 eV, but those parts depend on the supercell, and only the totals belong to the crystal. The correction uses a high-frequency permittivity of 2.1 to 4.7 by axis, and a static permittivity of 4.1 to 9.9 by axis.", "Hopping barrier: not settled, since at a hop's midpoint the carrier spreads too far for this cell to show whether it is still bound."]}, "run_times": {"this_property": ["Our DFT code, r²SCAN single point (22 atoms, 36 k-points): 13 s on 4 vCPUs (Intel Xeon).", "Our DFT code, r²SCAN DFPT Γ-point phonons, permittivity and Born charges with their ground state (22 atoms, 90 k-points, further k-points of its own for the field's response): 1.7 min on 16 vCPUs (AMD EPYC).", "pydefect, finite-size charge corrections, 3 runs: 4 to 5 s each on 4 vCPUs (AMD EPYC), summing to 13 s."]}}